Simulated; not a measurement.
{"formula": "Ba4SrO5", "space_group": "I4/m", "property": "point defect", "of": {"defect": "La on Sr's site"}, "method": {"name": "HSE06 supercell at one k-point, with the atoms held where r²SCAN left them after a search in PBEsol, and corrected for its size", "program": "VASP 6.6.1, with our DFT code for the band gap and the permittivities, and pydefect 0.10.1 for the correction", "known_error": "Twenty donors' levels were 0.13 eV from measured ones on average, but the eight deeper than 0.1 eV were 0.3 off and the worst 1.2."}, "notes": ["Charges from +1 to −1 were calculated, in a supercell of 50 atoms whose images lie 10.2 Å apart. There, at one mean-value k-point, away from Γ, VASP relaxed eight defect structures with PBEsol, and then, with r²SCAN, the best at each charge that the defect held. A relaxation stops, often at its first step in the second functional, once it is predicted to gain under 4 meV more in the first or 8 meV in the second, and that gain is counted. One that runs out of steps may have up to 50 meV left. The size correction (after Kumagai and Oba) uses a static permittivity of 44 to 67 by axis.", "Only the nearest neighbours are listed, so longer bonds may be left out.", "The remaining notes are on the crystal's structure and ground state.", "The gap in r²SCAN is typically 20 to 30% too narrow, by our tests."], "caution": "Some of these results are doubtful; see the notes after them.", "values": {"host_band_gap_eV": 3.49, "stable_charges": [1, 0], "transition_levels": [{"charges": "+1/0", "above_valence_band_eV": 3.49, "below_conduction_band_eV": 0.0, "kind": "shallow donor"}]}, "structure": {"cell": {"a": 8.648, "c": 5.472}, "sites": [["Ba", "8h", 0.2024, 0.3985, 0], ["Sr", "2a", 0, 0, 0], ["O", "2b", 0, 0, 0.5], ["O", "8h", 0.0953, 0.7137, 0]], "relaxed_in": "r²SCAN", "starting_structure": "a calculated one from the Alexandria database"}, "ground_state": {"method": "r²SCAN", "program": "our DFT code", "energy_above_hull_meV_per_atom": 15, "magnetic_order": "none"}, "notes_on_the_results": {"notes": ["VASP then ran HSE06 on two of the defect's structures and on the perfect cell, with the atoms held. Those are the states that were stable in r²SCAN or might become so, and the hybrid hasn't tested any other charge. The valence-band top is the perfect cell's highest level, moved by r²SCAN's step from its k-point to the true top, and the gap of 3.5 eV is HSE06's by our DFT code.", "As the Fermi level rises through the gap, the defect's charge goes from +1 to 0. (+1/0) is shallow: no deeper state of its electron was found, and a hydrogen-like model with a calculated band mass of 0.49 free-electron masses binds it by under 0.01 eV. No negative state was found to be stable in the gap.", "Counting from the valence-band top, the study from r²SCAN's energies, in the same gap, has (+1/0) shallow, under 0.01 eV from the conduction-band bottom by a hydrogen-like model.", "At a charge of +1, it has 6 O at 2.48 to 2.51 Å, where Sr had 6 O at 2.61 to 2.74 Å.", "In HSE06 some of the charge is in a band at a charge of 0, so that state is left out.", "Where La has a partly filled d or f shell, its levels are less sure, since its structures and spins are r²SCAN's, and a hybrid too can misplace such a shell. At a charge of −1 the extra electrons spread widely from each of the search's usual starting structures that settled in PBEsol, whose conduction band lies too low. So four distorted starting structures were relaxed again at a k-point where that band lies 0.63 eV higher. None gave a settled structure with those electrons localised in the gap. A DX centre isn't ruled out.", "These further numbers aren't settled. A state at a charge of 0 isn't counted, since some of the charge is in a band. If it is counted, then by HSE06's own states, at +1 and 0, (+1/0) lies 0.07 eV below the conduction-band bottom. The energy of so spread an electron depends on the cell. At its one k-point, the perfect crystal's lowest empty level lies 0.13 eV above the conduction-band bottom, and the electron gains up to 0.13 eV by exchange with itself.", "A shallow level's depth isn't the hybrid's own, since the model takes its mass and permittivity from the study in r²SCAN. HSE06 often makes so wide a gap too narrow, by a few tenths of an eV or, in the widest, by over 2 eV, so levels may lie further from one edge or both than is given, and one just inside the true gap may be missed."]}, "run_times": {"this_property": ["Our DFT code, r²SCAN single point (10 atoms, 45 k-points): 5 s on 4 vCPUs (AMD EPYC).", "Our DFT code, HSE06 single point with band energies (10 atoms, 45 k-points, bands at 2 k-points): 31 s on 16 vCPUs (AMD EPYC).", "Our DFT code, r²SCAN single point with band energies (10 atoms, 6×6×6 k-mesh, bands at 4 k-points): 8 s on 4 vCPUs (AMD EPYC).", "Our DFT code, r²SCAN DFPT Γ-point phonons, permittivity and Born charges with their ground state (10 atoms, 96 k-points, further k-points of its own for the field's response): 28 s on 16 vCPUs (AMD EPYC).", "pydefect, finite-size charge corrections, 8 runs: 2 to 3 s each on 4 vCPUs (AMD EPYC), summing to 23 s.", "Its runs, timed or not, include those on the perfect crystal, and the semilocal search for the defect's structures."]}}